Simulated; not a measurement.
{"formula": "Co13Ga9", "space_group": "C2/m", "property": "electric field gradients and quadrupole couplings", "method": {"name": "r²SCAN", "program": "dft", "known_error": "In our tests on 74 crystals, none a known magnet or with a U, 83 quadrupole couplings lay typically 10% from the measured ones, but small ones can be far off, and in four salts with nearly degenerate d orbitals Fe's Mössbauer splittings were mostly 1.6 to 3 times too large."}, "notes": ["The gradients are for atoms at rest. Vzz is the tensor's principal value of largest size. A coupling is the size of eQVzz/h, for the isotope's tabulated quadrupole moment Q (Stone, IAEA, INDC(NDS)-0833, 2021). A site's number counts its element's sites in the structure's order.", "The gradients are those of the magnetic state, whose order, uneven filling of the orbitals or slight distortion can give a site a gradient or an asymmetry that the structure's symmetry forbids. Where it makes a site's atoms differ, the largest is given. An NQR line leaves out the hyperfine field of that order, which would split it.", "The remaining notes are on the crystal's structure and ground state.", "r²SCAN puts the magnetic metals Cr, Fe and Co too low in energy beside many of their compounds, so one that has been made can seem unstable, most of all where that element is among its competing phases.", "r²SCAN can give a metal moments that are too large, or that the real one lacks, and can choose the wrong order."], "structure": {"cell": {"a": 9.77, "b": 7.942, "c": 8.465, "beta": 125.25}, "sites": [["Co", "2a", 0, 0, 0], ["Co", "4f", 0.25, 0.25, 0.5], ["Co", "4h", 0, 0.2392, 0.5], ["Co", "4i", 0.2455, 0, 0.9891], ["Co", "4i", 0.2472, 0, 0.6705], ["Co", "8j", 0.0061, 0.2545, 0.8349], ["Ga", "2b", 0, 0.5, 0], ["Ga", "4i", 0.023, 0, 0.332], ["Ga", "4i", 0.4794, 0, 0.6407], ["Ga", "8j", 0.2463, 0.2294, 0.1778]], "relaxed_in": "r²SCAN", "starting_structure": "a guess, made by putting other elements into another crystal's structure, and relaxing or resizing it with learned potentials"}, "values": {"sites": {"Co1": {"Vzz_1e21_V_per_m2": -1.33, "asymmetry": 0.3, "isotope": "59Co", "quadrupole_coupling_size_MHz": 13.5, "highest_NQR_line_MHz": 2.86}, "Co2": {"Vzz_1e21_V_per_m2": -1.16, "asymmetry": 0.21, "isotope": "59Co", "quadrupole_coupling_size_MHz": 11.7, "highest_NQR_line_MHz": 2.51}, "Co3": {"Vzz_1e21_V_per_m2": 1.39, "asymmetry": 0.51, "isotope": "59Co", "quadrupole_coupling_size_MHz": 14.2, "highest_NQR_line_MHz": 2.95}, "Co4": {"Vzz_1e21_V_per_m2": 0.27, "asymmetry": 0.17, "isotope": "59Co", "quadrupole_coupling_size_MHz": 2.74, "highest_NQR_line_MHz": 0.586}, "Co5": {"Vzz_1e21_V_per_m2": 2.03, "asymmetry": 0.23, "isotope": "59Co", "quadrupole_coupling_size_MHz": 20.6, "highest_NQR_line_MHz": 4.39}, "Co6": {"Vzz_1e21_V_per_m2": 2.15, "asymmetry": 0.35, "isotope": "59Co", "quadrupole_coupling_size_MHz": 21.8, "highest_NQR_line_MHz": 4.62}, "Ga1": {"Vzz_1e21_V_per_m2": -1.82, "asymmetry": 0.12, "Vzz_axis": "towards a neighbouring Co", "isotope": "69Ga", "quadrupole_coupling_size_MHz": 7.52, "highest_NQR_line_MHz": 3.77}, "Ga2": {"Vzz_1e21_V_per_m2": 8.3, "asymmetry": 0.12, "Vzz_axis": "along a (towards a neighbouring Co)", "isotope": "69Ga", "quadrupole_coupling_size_MHz": 34.3, "highest_NQR_line_MHz": 17.2}, "Ga3": {"Vzz_1e21_V_per_m2": 7.32, "asymmetry": 0.74, "Vzz_axis": "at 59° to its shortest bond (to Co)", "isotope": "69Ga", "quadrupole_coupling_size_MHz": 30.3, "highest_NQR_line_MHz": 16.4}, "Ga4": {"Vzz_1e21_V_per_m2": 7.35, "asymmetry": 0.45, "Vzz_axis": "towards a neighbouring Co", "isotope": "69Ga", "quadrupole_coupling_size_MHz": 30.4, "highest_NQR_line_MHz": 15.7}}}, "ground_state": {"method": "r²SCAN", "program": "dft", "energy_above_hull_meV_per_atom": 46, "magnetic_order": "ferromagnetic"}, "notes_on_the_results": {"notes": ["By Löwdin's projections, Ga2's p orbital along the axis of Vzz holds 0.75 electrons, and the two across it 0.91 each on average; Ga3's p orbital along the axis of Vzz holds 0.74 electrons, and the two across it 0.87 each on average; Ga4's p orbital along the axis of Vzz holds 0.73 electrons, and the two across it 0.90 each on average. These counts move charge from anions to cations, so they compare only between sites with like neighbours, and to about 0.03 electron. In our tests an imbalance of under 0.2 electron followed the gradient poorly.", "At Co1, Co2, Co3, Co4, Co5 and Co6, a coarser mesh of k-points may change the gradient by up to a quarter, or by 0.04 × 10²¹ V/m² where it is small."]}, "run_times": {"this_property": ["r²SCAN single point with electric field gradients, 2 runs (22 atoms, spin-polarised): 3.0 min (360 k-points) and 6.7 min (704 k-points) on 16 vCPUs (AMD EPYC).", "r²SCAN single point (22 atoms, 360 k-points, spin-polarised): 3.0 min on 16 vCPUs (AMD EPYC).", "Together these used 3.4 vCPU-hours."]}}